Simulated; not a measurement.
{"formula": "AgNiAuF6", "space_group": "P-31c", "property": "lattice thermal conductivity", "of": {"temperature_K": 300}, "method": {"name": "the phonons' Boltzmann equation with three-phonon, four-phonon and isotope scattering but none by spins, and wave-like tunnelling between branches, on forces from r²SCAN+U", "program": "The DFT code, phono3py 4.13 and FourPhonon 1.3, with our own scripts for the force constants", "known_error": "In our test of r²SCAN near 300 K on 7 crystals with such strongly damped phonons, it was typically a factor of 1.4 from the measured value, and mostly too low. None of those was a metal or a magnet, or held hydrogen."}, "notes": ["The crystal is taken as perfectly ordered, and any mixing of its elements on one kind of site, as in a solid solution, would usually lower the conductivity, and greatly if their masses differ widely.", "The conductivity is a mean over directions, for the perfect lattice as it is at 0 K, whether or not that survives to this temperature.", "The force constants were fitted to the forces in 78 randomly displaced supercells, with Born charges found by perturbation theory with PBEsol+U, on the crystal as relaxed in that, with a U of 2.5 eV on Au and 6.2 eV on Ni.", "The forces are those of the antiferromagnetic state that was calculated, at 0 K. Heat that the spins carry is left out, and so is their scattering of phonons. That scattering would lower the lattice's part, above all where the spins are disordered. In our test at 300 K, MnF₂, MnO and MnTe, and NiO and Fe₂O₃ with a U, came out at 0.7 to 1.4 times their measured conductivities, but Cr₂O₃ at 3.4 times.", "The strongest bonds set the cubic forces' share, which says little of a loosely held atom.", "The carriers' medians are weighted by the heat that each mode carries, and that of the free path needn't be the product of the other two. These medians follow whichever modes still carry the heat, so more scattering can raise them.", "Branches are counted from the lowest at each wavevector.", "The phonons' mesh has 405 wavevectors, and a listed mode's share of the heat is that of all its equivalent wavevectors together. The modes nearest Γ also stand for the longer waves that the mesh misses, so their shares, and those of the lowest frequencies, depend on the mesh.", "Tunnelling between branches is in the conductivity, and is left out of the shares of the heat and of the medians.", "The heat capacity and the diffusivity too are the vibrations' alone.", "Wavevectors q are in the reciprocal axes of the conventional cell.", "The values leave out spin–orbit coupling.", "The remaining notes are on the crystal's structure and ground state.", "r²SCAN+U can choose the wrong magnetic order, or give one to a crystal that really has none."], "caution": "Some of these results are doubtful; see the notes after them.", "values": {"conductivity_W_per_m_K": 1.6, "conductivity_by_axis_W_per_m_K": {"a": 1.9, "b": 1.9, "c": 1.1}, "isotopically_pure_conductivity_W_per_m_K": 1.6, "conductivity_in_100_nm_grains_W_per_m_K": 1.4, "conductivity_by_axis_within_one_100_nm_grain_W_per_m_K": {"a": 1.7, "b": 1.7, "c": 0.91}, "frequency_below_which_heat_is_carried_in_100_nm_grains_cm-1": {"50%": 43, "90%": 122}, "percent_of_heat_by_the_lowest_three_branches_in_100_nm_grains": 51, "lattice_thermal_diffusivity_mm2_per_s": 0.63, "isochoric_heat_capacity_MJ_per_m3_K": 2.59, "heat_carriers": {"median_free_path_nm": 11, "median_speed_km_per_s": 1.4, "median_lifetime_ps": 5.7, "percent_of_heat_capacity_that_carries_half_the_heat": 1.5}, "frequency_below_which_heat_is_carried_cm-1": {"50%": 37, "90%": 111}, "percent_of_heat_by_frequency_cm-1": {"0 to 20": 15, "20 to 40": 38, "40 to 60": 18, "60 to 80": 10, "80 to 100": 6, "100 to 120": 4, "120 to 140": 1, "140 to 160": 1, "160 to 180": 2, "over 180": 5}, "percent_of_heat_by_branch": {"1": 18, "2": 16, "3": 22, "4": 7, "5": 6, "6": 9, "7 to 54": 21}, "modes_that_carry_the_most_heat": [{"branch": 3, "at": "q = (1/9, 0, 0)", "equivalent_wavevectors": 6, "frequency_cm-1": 31, "speed_km_per_s": 3.8, "lifetime_ps": 16, "percent_of_heat": 7.9}, {"branch": 3, "at": "q = (1/9, 0, 1/5)", "equivalent_wavevectors": 12, "frequency_cm-1": 36, "speed_km_per_s": 3.3, "lifetime_ps": 7.5, "percent_of_heat": 4.6}, {"branch": 1, "at": "q = (1/9, 0, 1/5)", "equivalent_wavevectors": 12, "frequency_cm-1": 14, "speed_km_per_s": 1.4, "lifetime_ps": 32, "percent_of_heat": 3.6}, {"branch": 2, "at": "q = (1/9, 0, 1/5)", "equivalent_wavevectors": 12, "frequency_cm-1": 16, "speed_km_per_s": 1.7, "lifetime_ps": 18, "percent_of_heat": 2.9}, {"branch": 2, "at": "q = (1/9, 0, 0)", "equivalent_wavevectors": 6, "frequency_cm-1": 14, "speed_km_per_s": 1.8, "lifetime_ps": 20, "percent_of_heat": 2.3}, {"branch": 3, "at": "q = (0, 0, 1/5)", "equivalent_wavevectors": 2, "frequency_cm-1": 18, "speed_km_per_s": 2.6, "lifetime_ps": 31, "percent_of_heat": 2.2}, {"branch": 1, "at": "q = (1/9, 0, 0)", "equivalent_wavevectors": 6, "frequency_cm-1": 10, "speed_km_per_s": 1.3, "lifetime_ps": 36, "percent_of_heat": 2.1}, {"branch": 6, "at": "q = (1/9, 1/9, 0)", "equivalent_wavevectors": 6, "frequency_cm-1": 53, "speed_km_per_s": 3.5, "lifetime_ps": 5.7, "percent_of_heat": 1.7}], "heat_capacity_weighted_anharmonic_linewidth_percent_of_frequency": 4.0, "cubic_forces_at_classical_thermal_displacements_percent_of_harmonic": 24, "four_phonon_percent_of_heat_carrying_phonons_scattering": 11, "tunnelling_percent_of_conductivity": 19}, "structure": {"cell": {"a": 5.483, "c": 9.838}, "sites": [["Ag", "2b", 0, 0, 0], ["Ni", "2c", "1/3", "2/3", 0.25], ["Au", "2d", "2/3", "1/3", 0.25], ["F", "12i", 0.0188, 0.3633, 0.1394]], "relaxed_in": "r²SCAN+U (U = 2.4 eV on Ni)", "starting_structure": "a calculated one from the Alexandria database"}, "ground_state": {"method": "r²SCAN+U", "program": "dft", "energy_above_hull_meV_per_atom": 162, "magnetic_order": "antiferromagnetic"}, "notes_on_the_results": {"notes": ["The conductivity would be 11% higher without four-phonon scattering, and unchanged in the relaxation-time approximation.", "Our own correction for the longest sound waves, which phono3py's mesh samples poorly, gives 10% of the conductivity.", "The grains' walls are taken to scatter every phonon. The conductivity in grains includes 0.32 W/(m K) of tunnelling, which was calculated again with the walls' scattering added to the modes' widths. The values by axis within one grain include tunnelling.", "Tunnelling isn't calculated again for the mean values without four-phonon scattering and with one isotope of each element, but is held at 0.32 W/(m K).", "By the fitted force constants, the lowest optical mode at Γ is 43 cm⁻¹, moving the atoms mostly perpendicular to c, with 55% of its kinetic energy on Au, 30% on F and 15% on Ni; and the lowest mode of the waves that double the cell, at A, is 27 cm⁻¹, moving the atoms mostly perpendicular to c, with 45% of its kinetic energy on Au, 26% on F, 17% on Ag and 13% on Ni. Under 40 cm⁻¹ the fit can be off by tens of cm⁻¹, and can hide a weak instability. A mode can be low because its atoms are heavy, so these shares needn't show which atom is held most loosely.", "At 300 K its phonons are strongly damped. Heat then also shifts their frequencies, which is left out, and can change the value by a third or more.", "A separate calculation of its harmonic spectrum, by frozen waves, found no imaginary mode at its own wavevectors.", "The remaining notes are on the crystal's structure and ground state.", "The crystal has moments on Au, which has no U, and in our tests on such compounds the gap in r²SCAN+U was typically a third of HSE06's."]}, "run_times": {"this_property": ["Drawing of randomly displaced supercells: 2 s on 4 vCPUs (Intel Xeon).", "r²SCAN+U single point, 82 runs (spin-polarised): from 20 s (54 atoms, 2×2×2 k-mesh) to 2.7 min (90 atoms, 2×2×2 k-mesh) on 16 vCPUs, summing to 85 min.", "PBEsol+U single point, 14 runs (18 atoms, spin-polarised): from 10 s to 36 s (both of those: 32 k-points, light settings) on 4 vCPUs, summing to 6.2 min.", "PBEsol+U search for the lowest filling of the orbitals, 2 runs (18 atoms, 12 k-points, spin-polarised, light settings): 17 to 18 s each on 4 vCPUs (Intel Xeon).", "PBEsol+U relaxation (18 atoms, 75 k-points, spin-polarised, 6 steps): 20 s on 16 vCPUs (AMD EPYC).", "PBEsol+U single point with band energies, 3 runs (18 atoms, 196 k-points, spin-polarised): from 17 s (bands at 25 k-points) to 32 s (bands at 74 k-points) on 16 vCPUs (AMD EPYC), summing to 70 s.", "PBEsol+U DFPT permittivity and Born charges with their ground state (18 atoms, 196 k-points, further k-points of its own for the field's response, spin-polarised): 1.7 min on 16 vCPUs (AMD EPYC).", "phono3py and FourPhonon, phonon Boltzmann transport with three-phonon scattering and randomly sampled four-phonon processes, after a fit of force constants to given forces (18 atoms, 405 three-phonon q-points): 6.4 min on 16 vCPUs (AMD EPYC).", "Together these used 26 vCPU-hours."]}}